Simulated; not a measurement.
{"formula": "LaZrTaIr2", "space_group": "I-4m2", "property": "electric field gradients and quadrupole couplings", "method": {"name": "r²SCAN", "program": "dft", "known_error": "These runs use's own PAW data, which differ from the ground state's."}, "notes": ["The gradients are for atoms at rest. Vzz is the tensor's principal value of largest size. A coupling is the size of eQVzz/h, for the isotope's tabulated quadrupole moment Q (Stone, IAEA, INDC(NDS)-0833, 2021).", "Spin–orbit coupling is left out, which can move the gradients at and beside Ta and Ir. In our tests it moved some heavy elements' by next to nothing, and Bi's in Bi₂Se₃ by over half."], "caution": "Some of these results are doubtful; see the notes after them.", "structure": {"cell": {"a": 4.524, "c": 10.712}, "sites": [["La", "2a", 0, 0, 0], ["Zr", "2c", 0, 0.5, 0.25], ["Ta", "2d", 0, 0.5, 0.75], ["Ir", "4e", 0, 0, 0.3756]], "relaxed_in": "r²SCAN", "starting_structure": "a calculated one from the Alexandria database"}, "values": {"sites": {"La": {"Vzz_1e21_V_per_m2": 7.56, "asymmetry": 0.0, "isotope": "139La", "quadrupole_coupling_size_MHz": 37.7, "highest_NQR_line_MHz": 8.07}, "Zr": {"Vzz_1e21_V_per_m2": 12.1, "asymmetry": 0.0, "isotope": "91Zr", "quadrupole_coupling_size_MHz": 51.7, "highest_NQR_line_MHz": 15.5}, "Ta": {"Vzz_1e21_V_per_m2": 19.7, "asymmetry": 0.0, "isotope": "181Ta", "quadrupole_coupling_size_MHz": 1510, "highest_NQR_line_MHz": 324}, "Ir": {"Vzz_1e21_V_per_m2": -23.3, "asymmetry": 0.46, "Vzz_axis": "along c (towards a neighbouring Ir)", "isotope": "191Ir", "quadrupole_coupling_size_MHz": 459, "highest_NQR_line_MHz": 238}}}, "ground_state": {"method": "r²SCAN", "program": "dft", "energy_above_hull_meV_per_atom": 7, "magnetic_order": "none"}, "notes_on_the_results": {"notes": ["By Löwdin's projections in the DFT code, Ir's d orbitals hold 7.93 electrons, and dxy + dx²−y² − (dxz + dyz)/2 − dz² is −0.02, with z along the axis of Vzz. These counts move charge from anions to cations, so they compare only between sites with like neighbours, and to about 0.03 electron. A positive imbalance makes Vzz more positive, but uneven p orbitals, which aren't counted, often outweigh it.", "The gradient at Ir is less sure than the known error says.", "At La, Zr and Ta, a coarser mesh of k-points may change the gradient by up to a quarter, or by 0.04 × 10²¹ V/m² where it is small."]}, "run_times": {"this_property": ["r²SCAN single point with electric field gradients (5 atoms, 3,888 k-points): 4.0 min on 4 vCPUs (Intel Xeon).", "r²SCAN single point with electric field gradients on a coarser k-mesh as a check (5 atoms, 1,600 k-points): 26 s on 4 vCPUs (Intel Xeon).", "r²SCAN single point (5 atoms, 864 k-points): 23 s on 4 vCPUs (AMD EPYC).", "Together these used 19 vCPU-minutes."]}}